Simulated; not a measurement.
{"formula": "Li4Ba3Sn8", "space_group": "C2/m", "property": "Seebeck coefficient against doping and temperature", "of": {"carriers": "holes"}, "method": {"name": "Boltzmann equation at a constant relaxation time, on HSE06's bands with spin–orbit coupling, as our own script fitted them to its levels and r²SCAN's", "program": "The DFT code and BoltzTraP2 26.3.1", "known_error": "In our tests on five undoped semimetals at 300 K, it had the wrong sign in two, and missed the measured coefficients by 8 to 79 μV/K, while it gave another, Fe₂VAl, a false gap of about 1 eV. In later tests with the DFT code on ScAs and WSi₂, whose bands overlap by over 1 eV, it had the right signs, and missed their small coefficients by up to 7 μV/K. Our only test on a doped crystal whose bands overlap by over 0.1 eV in r²SCAN was Cu₃SbSe₄, which is really a semiconductor, and there it missed measured coefficients by up to 370 μV/K. Our checks add no k-points between the lines that a note describes, so a value can occasionally be off by several times what they show, above all where many bands cross near an edge, as in a supercell."}, "notes": ["Each mass is that of one parabolic band with as many holes and the same conductivity or Seebeck coefficient. Those are of the holes alone, and count the undoped crystal's own among them.", "The values without an axis are for grains of all orientations side by side. In so low a symmetry the axes are the conductivity's principal ones, which are found anew at each doping and temperature.", "While one sign of carrier conducts, the coefficient depends on how the relaxation time changes with energy, and not on its length. The second set of values has scattering in proportion to the density of states, which in doped crystals missed measurements by more, nearly always falling short, and sometimes had the wrong sign. Among undoped semimetals it had the measured sign in CoSi, NbP, NbAs, TaAs and ScAs, but on r²SCAN's bands not in Fe₂VAl.", "Doping only moves the Fermi level in the static crystal's bands, which is crude at 10²¹ per cm³. Phonon drag and polarons are left out, and whether the crystal can be so doped or so heated isn't calculated."], "caution": "Some of these results are doubtful; see the notes after them.", "values": {"net_doping_per_cm3": [1e+18, 1e+19, 1e+20, 1e+21], "seebeck_coefficient_microvolt_per_K": {"300 K": [-37, -37, -34, 31], "600 K": [-49, -49, -45, 47], "900 K": [-46, -45, -40, 45]}, "seebeck_coefficient_with_scattering_by_density_of_states_microvolt_per_K": {"300 K": [-2, -2, 1, -4], "600 K": [-7, -7, -6, -14], "900 K": [-12, -12, -12, -18]}, "seebeck_coefficient_by_axis_microvolt_per_K": {"best conducting": {"300 K": [-55, -55, -52, 32], "600 K": [-75, -75, -73, 43], "900 K": [-75, -75, -72, 29]}, "second": {"300 K": [-15, -15, -18, 36], "600 K": [-20, -20, -18, 58], "900 K": [-11, -11, -5, 68]}, "third": {"300 K": [-9, -9, -6, 22], "600 K": [-2, -2, 3, 38], "900 K": [13, 14, 18, 45]}}, "conductivity_over_relaxation_time_1e18_per_ohm_m_s": {"300 K": [48, 48, 42, 55], "600 K": [49, 49, 45, 53], "900 K": [53, 52, 50, 53]}, "conductivity_over_relaxation_time_by_axis_1e18_per_ohm_m_s": {"best conducting": {"300 K": [83, 82, 69, 77], "600 K": [88, 87, 77, 73], "900 K": [94, 93, 86, 73]}, "second": {"300 K": [37, 37, 35, 52], "600 K": [36, 36, 35, 51], "900 K": [37, 37, 37, 51]}, "third": {"300 K": [24, 23, 23, 38], "600 K": [24, 24, 24, 36], "900 K": [26, 26, 26, 36]}}, "undoped_seebeck_coefficient_microvolt_per_K": {"300 K": -37, "600 K": -50, "900 K": -46}, "undoped_seebeck_coefficient_with_scattering_by_density_of_states_microvolt_per_K": {"300 K": -2, "600 K": -7, "900 K": -12}, "undoped_seebeck_coefficient_by_axis_microvolt_per_K": {"best conducting": {"300 K": -55, "600 K": -75, "900 K": -75}, "second": {"300 K": -15, "600 K": -20, "900 K": -12}, "third": {"300 K": -9, "600 K": -2, "900 K": 13}}, "undoped_conductivity_over_relaxation_time_1e18_per_ohm_m_s": {"300 K": 48, "600 K": 49, "900 K": 53}, "undoped_conductivity_over_relaxation_time_by_axis_1e18_per_ohm_m_s": {"best conducting": {"300 K": 84, "600 K": 88, "900 K": 94}, "second": {"300 K": 37, "600 K": 36, "900 K": 37}, "third": {"300 K": 24, "600 K": 24, "900 K": 26}}, "undoped_carriers_of_each_sign_per_cm3": {"300 K": 2.4e+20, "600 K": 2.7e+20, "900 K": 3.3e+20}, "fermi_level_below_the_valence_band_top_eV": {"300 K": [0.34, 0.34, 0.37, 0.62], "600 K": [0.35, 0.35, 0.38, 0.61], "900 K": [0.36, 0.36, 0.38, 0.59]}, "conductivity_mass_in_electron_masses": {"300 K": [0.45, 0.45, 0.45, 0.51], "600 K": [0.46, 0.46, 0.46, 0.54], "900 K": [0.48, 0.48, 0.49, 0.59]}, "seebeck_mass_in_electron_masses": {"300 K": [0.41, 0.41, 0.43, 1.1], "600 K": [0.49, 0.49, 0.52, 0.93], "900 K": [0.59, 0.59, 0.62, 0.87]}, "highest_power_factor_over_relaxation_time_1e10_W_per_m_K2_s": {"300 K": 5.6, "600 K": 12, "900 K": 11}, "doping_at_that_power_factor_per_cm3": {"300 K": 9e+20, "600 K": 1e+21, "900 K": 1e+21}, "seebeck_coefficient_at_that_power_factor_microvolt_per_K": {"300 K": 33, "600 K": 47, "900 K": 45}, "overlap_of_these_bands_eV": 0.54}, "structure": {"cell": {"a": 18.7, "b": 6.743, "c": 6.863, "beta": 98.29}, "sites": [["Li", "4g", 0, 0.2178, 0], ["Li", "4i", 0.2123, 0, 0.6266], ["Ba", "2c", 0, 0, 0.5], ["Ba", "4i", 0.3227, 0, 0.1906], ["Sn", "4i", 0.1288, 0, 0.9561], ["Sn", "4i", 0.4842, 0, 0.701], ["Sn", "8j", 0.1495, 0.2687, 0.3017]], "relaxed_in": "r²SCAN", "starting_structure": "a calculated one from the Materials Project"}, "ground_state": {"method": "r²SCAN", "program": "dft", "energy_above_hull_meV_per_atom": 0, "magnetic_order": "none"}, "notes_on_the_results": {"notes": ["The bands are r²SCAN's, corrected by a fit to HSE06's own levels at 48 k-points. Near the edges the fit misses a point that is left out of it by about 8 meV, on average.", "The bands have an overlap of 0.54 eV. A narrow gap or an overlap can change much with the method, and these results with it.", "Within 0.3 eV of their top, the valence bands have maxima at the zone-boundary point k = (1, 0, −0.5) (one valley). Here k is in the reciprocal axes of the conventional cell. Valleys with a barrier of under 15 meV between them count as one. Where two bands cross, the interpolation can make the crossing look like a valley.", "The sums count the calculated bands' states within 1.2 eV of the band edges, with BoltzTraP2's limit on the Fermi function's argument (fd._FD_XMAX) set to 60. For the second set, our script finds the mean squared velocity at each energy in bins of 0.005 meV, on up to eight randomly shifted k-meshes.", "BoltzTraP2 interpolated the bands from 2,581 k-points that symmetry leaves distinct, and misses further points near the edges by about 3 meV. The crystal's lattice planes lie up to 9.3 Å apart, so each k-point near a band edge was put on a line of 16 across the zone, at right angles to those planes. As a check, the sums were repeated with lines of half as many, and with a Fourier series that is smoother from one line to the next, and on a coarser mesh of the interpolated bands, each time with other random shifts. That changes the given tables of Seebeck coefficients and conductivities by 3% or less, with a coefficient's size taken as at least 86 μV/K and at most 500.", "If the real crystal has a gap, even HSE06 may leave it too narrow or closed, since the structure was relaxed without one, which can move the bonds that set it.", "The undoped crystal's own electrons and holes change the coefficient by 10 μV/K or more up to 10²⁰ per cm³ at 300 K, up to 10²⁰ at 600 K and up to 10²¹ at 900 K, and the second set's often at heavier doping and lower temperature too. Those values, of which some even have their sign reversed, hang on the overlap, and on giving electrons and holes the same relaxation time.", "The undoped values hang on the overlap, and the coefficient above all on the assumption that electrons and holes have the same relaxation time.", "The highest power factor is sought among the dopings of 10¹⁷ to 10²¹ per cm³ that give the coefficient the carriers' own sign, and leave the Fermi level within 0.5 eV of the overlap. At 600 and 900 K it is still rising at one of those limits. At 300, 600 and 900 K its coefficient is under 100 μV/K in size, so the carriers' own conduction of heat would leave a poor thermoelectric."]}, "run_times": {"this_property": ["r²SCAN+SOC single point with band energies, 14 runs (15 atoms, 120 k-points): from 35 s (bands at 6 k-points) to 2.0 min (bands at 90 k-points) on 16 vCPUs, summing to 18 min.", "Gaussian-process model of a hybrid's correction to the bands, 4 runs: 2 s each on 4 vCPUs (AMD EPYC), summing to 8 s.", "HSE06+SOC single point with band energies, 4 runs (15 atoms, 15 k-points, light settings): from 82 s (bands at 9 k-points) to 2.1 min (bands at 12 k-points) on 32 vCPUs, summing to 6.8 min.", "r²SCAN+SOC single point with band energies, 20 runs (15 atoms, 120 k-points): from 75 s to 8.1 min (both of those: bands at 92 k-points) on 16 vCPUs (Intel Xeon), summing to 71 min.", "BoltzTraP2, band interpolation and Boltzmann transport, 4 runs (15 atoms, 13 bands): from 59 s to 2.1 min (both of those: 2,581 irreducible k-points) on 4 vCPUs (AMD EPYC), summing to 6.3 min.", "BoltzTraP2, band interpolation and search for valleys (15 atoms, 13 bands, 748 irreducible k-points): 18 s on 4 vCPUs (AMD EPYC).", "Together these used 28 vCPU-hours."]}}